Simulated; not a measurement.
{"formula": "K3Ce2AcSe6", "space_group": "C2/m", "property": "orbital make-up of the electronic states", "method": {"name": "r²SCAN+rVV10, with Löwdin's projections of the states", "program": "our DFT code", "known_error": "In our tests on 61 crystals, our DFT code and VASP agreed within 0.05 eV on a centre and 1 point on a share nine times in ten, but another choice of orbitals often changes a share by 10 to 60% of itself, and typically moves a centre by 0.1 eV, or by 0.3 for an early metal's d and 0.7 for a metal's p."}, "notes": ["Our DFT code projects the states on free atoms' orbitals, made orthogonal by Löwdin's method, and our own script averages over energy, so counts and shares are approximate.", "A shell's centre is the mean energy of the middle 80% of its filled states, over all its element's atoms, and its marks are the means around their 10% and 90% points. Its count includes its share of the bonds, so a formally empty shell has one too.", "Energies are from the valence-band top, and states are counted down to −12 eV, or −17 for K 3p, Ce 5d, Ac 6d and Se 4p. A shell may have gaps between its marks, so its centre is a mean and needn't be a level. Weight in a distant band can pull a mark far out, and the centre too.", "The shares of the highest filled and the lowest empty state are means over any states that are degenerate with them. Those within 0.3 eV can differ, since a flatter band nearby can outweigh that state.", "The rest of the states lies in shells that aren't named, such as most elements' outer s, or in no orbital, as between the atoms. Most metals' empty p shells aren't projected on, so their neighbours' counts and shares take in part of that weight.", "The d shells of Ce and Ac are wide enough to take in part of the neighbours' states, so their weight in the filled states can be too high.", "The f shell of Ac is empty in the free atom, so its count is mixed in from other states, and its weight in the filled states depends much on the projection.", "These states are calculated without spin–orbit coupling, which would split Ce 4f and Se 4p.", "The remaining notes are on the crystal's structure and ground state.", "r²SCAN leaves the 4f electron of trivalent Ce at the Fermi level, which can make an insulator a metal. A partly filled 4f shell has several states in r²SCAN, and a calculation can end in one that is up to 0.1 eV per atom above the lowest.", "r²SCAN+rVV10 can choose the wrong magnetic order, or give one to a crystal that really has none."], "caution": "The crystal's structure or ground state is in some doubt; see the notes after the results.", "structure": {"cell": {"a": 7.673, "b": 13.293, "c": 7.97, "beta": 108.78}, "sites": [["K", "2a", 0, 0, 0], ["K", "4g", 0, 0.3344, 0], ["Ce", "4h", 0, 0.1668, 0.5], ["Ac", "2d", 0, 0.5, 0.5], ["Se", "4i", 0.2294, 0, 0.7168], ["Se", "8j", 0.244, 0.3284, 0.7164]], "relaxed_in": "r²SCAN+rVV10", "starting_structure": "a calculated one from the Alexandria database"}, "values": {"filled_shells": {"K 3p": {"electrons_per_atom": 6.0, "centre_eV": -14.25, "lower_mark_eV": -14.3, "upper_mark_eV": -14.2}, "Ce 5d": {"electrons_per_atom": 1.7, "centre_eV": null, "lower_mark_eV": null, "upper_mark_eV": -2.3}, "Ce 4f": {"electrons_per_atom": 1.2, "centre_eV": -0.21, "lower_mark_eV": -2.0, "upper_mark_eV": 0.0}, "Ac 6d": {"electrons_per_atom": 1.8, "centre_eV": null, "lower_mark_eV": null, "upper_mark_eV": -2.3}, "Ac 5f": {"electrons_per_atom": 0.4, "centre_eV": -2.29, "lower_mark_eV": -3.3, "upper_mark_eV": -1.7}, "Se 4p": {"electrons_per_atom": 4.8, "centre_eV": -2.53, "lower_mark_eV": -3.4, "upper_mark_eV": -1.8}}, "shares_within_0.3_eV_of_the_valence_band_top_percent": {"Ce 4f": 99}, "shares_within_0.3_eV_of_the_conduction_band_bottom_percent": {"Ce 4f": 88, "Ce 5d": 4, "Ac 6d": 3, "Se 4p": 3, "the rest": 2}, "shares_of_the_highest_filled_state_percent": {"Ce 4f": 100}, "shares_of_the_lowest_empty_state_percent": {"Ce 4f": 89, "Ac 6d": 4, "Ce 5d": 4, "Se 4p": 1, "the rest": 2}}, "ground_state": {"method": "r²SCAN+rVV10", "program": "our DFT code", "energy_above_hull_meV_per_atom": 4, "magnetic_order": "antiferromagnetic", "kind_of_order_is_decided_in_this_method": false}, "notes_on_the_results": {"notes": ["Part of Ce 5d lies far down, among the s bands, which pull its lower mark down to −11.3 eV, and can pull its centre too, which comes out at −3.60 eV, so neither is given as a value.", "Part of Ac 6d lies far down, among the s bands, which pull its lower mark down to −12.6 eV, and can pull its centre too, which comes out at −4.07 eV, so neither is given as a value.", "The highest energy at which K 3p holds most of the states is −14.18 eV, and the next band begins 1.15 eV above that.", "The remaining notes are on the crystal's structure and ground state.", "The magnetic order is undecided, since the lowest states are too close to rank with confidence.", "The gap depends on the order: in r²SCAN+rVV10 and on the same k-points, another state, with a net moment of 2.0 μB per formula unit, has a gap that is 0.12 eV narrower.", "Beside the open 4f shell of trivalent Ce, the gap in r²SCAN+rVV10 usually opens at the 4f levels, and one of this size was typically a third of HSE06's in our tests."]}, "run_times": {"this_property": ["Our DFT code, r²SCAN+rVV10 single point with density of states (12 atoms, 4×4×4 k-mesh, 648-point k-mesh for the density of states, spin-polarised): 4.0 min on 16 vCPUs (Intel Xeon)."]}}